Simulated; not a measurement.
{"formula": "GdSiI", "space_group": "P-3m1", "property": "Bader charges", "method": {"name": "r²SCAN+rVV10, with Bader's analysis of the density", "program": "our DFT code", "known_error": "In our tests on over 100 crystals, our DFT code's and VASP's mean charges of an element differed by 0.01 e in the median, and by about 0.3 e at most, in perchlorates, where our DFT code's match a calculation with all the electrons."}, "notes": ["A Bader charge is not an oxidation state: in a salt it's usually smaller, and in an alloy it also counts how the atoms share the space.", "Our own script averages the atoms' charges, and gives any maximum of the density on a bond between two like atoms of a non-metal or metalloid to those atoms.", "Electrons between the atoms, as in an electride, count as an atom's unless the density has a maximum there.", "The values leave out spin–orbit coupling.", "The remaining notes are on the crystal's structure and ground state.", "Without a U, r²SCAN+rVV10 can turn an insulating oxide or halide with moments into a metal."], "caution": "The crystal's structure or ground state is in some doubt; see the notes after the results.", "values": {"mean_charges_e": {"Gd": 1.55, "Si": -0.89, "I": -0.67}, "mean_basin_volumes_Å3": {"Gd": 18.2, "Si": 21.0, "I": 44.0}}, "structure": {"cell": {"a": 4.108, "c": 11.402}, "sites": [["Gd", "2c", 0, 0, 0.1675], ["Si", "2d", "1/3", "2/3", 0.0077], ["I", "2d", "1/3", "2/3", 0.6513]], "relaxed_in": "r²SCAN+rVV10", "starting_structure": "a calculated one, made by putting other elements into a structure from the Materials Project or the Crystallography Open Database and relaxing it with the learned potential PET-OMat"}, "ground_state": {"method": "r²SCAN+rVV10", "program": "our DFT code", "energy_above_hull_meV_per_atom": 0, "magnetic_order": "antiferromagnetic"}, "notes_on_the_results": {"notes": ["The remaining notes are on the crystal's structure and ground state.", "r²SCAN+rVV10 can choose the wrong magnetic order in a metal."]}, "run_times": {"this_property": ["Our DFT code, r²SCAN+rVV10 single point with Bader charges (6 atoms, 576 k-points, spin-polarised): 26 s on 16 vCPUs (AMD EPYC)."]}}